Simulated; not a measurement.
{"series": "Adatoms on Rh(100)", "what_changes": "the adatom", "about": "These values are gathered from the members' own records, and the series may have further members that aren't given here. A pair of members is compared in the methods that have both. The methods disagree on it if two put it in opposite orders, each by more than any stated margin, and it's otherwise too close to tell if one is within that margin. Signs are counted likewise. A percentage is null where the mean size is within the margin. Agreement between methods doesn't show that they're right.", "quantities": [{"quantity": "barrier for hopping, in the easiest direction, in eV", "methods_and_checks": ["Plane-wave PAW in the DFT code. Sites and paths were searched on a learned potential that was corrected to each member's first method, and were converged in every semilocal one, while any hybrid's values are single points. A barrier for hopping is the highest saddle on the lowest route that was found from the adatom's lowest site to a copy of it, less that site's energy. On flat faces, mostly of metals, r²SCAN+rVV10's barriers have a median error of 26% against 87 measurements, which misses our mark of 20%."], "members": [{"member": "H", "note": "Its own record lists a doubt.", "r²SCAN+rVV10": 0.062, "PBEsol": 0.031, "RPBE": 0.06}, {"member": "B", "note": "Its own record lists a doubt.", "r²SCAN+rVV10": 1.344, "PBEsol": 1.384, "RPBE": 1.174}, {"member": "C", "note": "Its own record lists a doubt.", "r²SCAN+rVV10": 1.432, "PBEsol": 1.605, "RPBE": 1.332}, {"member": "N", "note": "Its own record lists a doubt.", "r²SCAN+rVV10": 0.608, "PBEsol": 0.696, "RPBE": 0.424}, {"member": "O", "note": "Its own record lists a doubt.", "r²SCAN+rVV10": 0.256, "PBEsol": 0.228, "RPBE": 0.077}, {"member": "F", "note": "Its own record lists a doubt.", "r²SCAN+rVV10": 0.15, "PBEsol": 0.196, "RPBE": 0.182}, {"member": "Na", "note": "Its own record lists a doubt.", "r²SCAN+rVV10": 0.113, "PBEsol": 0.117, "RPBE": 0.114}, {"member": "Mg", "note": "Its own record lists a doubt.", "r²SCAN+rVV10": 0.538, "PBEsol": 0.524, "RPBE": 0.492}, {"member": "Al", "note": "Its own record lists a doubt.", "r²SCAN+rVV10": 1.031, "PBEsol": 1.006, "RPBE": 0.925}, {"member": "Si", "note": "Its own record lists a doubt."}, {"member": "P", "note": "Its own record lists a doubt.", "r²SCAN+rVV10": 1.421, "PBEsol": 1.466, "RPBE": 1.297}, {"member": "S", "note": "Its own record lists a doubt.", "r²SCAN+rVV10": 1.155, "PBEsol": 1.234, "RPBE": 1.012}, {"member": "Cl", "note": "Its own record lists a doubt.", "r²SCAN+rVV10": 0.24, "PBEsol": 0.27, "RPBE": 0.092}, {"member": "Ti", "note": "Its own record lists a doubt.", "r²SCAN+rVV10": 0.715, "PBEsol": 0.726, "RPBE": 0.67}, {"member": "V", "note": "Its own record lists a doubt.", "r²SCAN+rVV10": 0.892, "PBEsol": 0.897, "RPBE": 0.843}, {"member": "Cr", "note": "Its own record lists a doubt.", "PBEsol": 0.765, "RPBE": 0.616}, {"member": "Mn", "note": "Its own record lists a doubt.", "r²SCAN+rVV10": 0.641, "PBEsol": 0.71, "RPBE": 0.592}, {"member": "Fe", "note": "Its own record lists a doubt.", "r²SCAN+rVV10": 0.933, "PBEsol": 0.909, "RPBE": 0.8}, {"member": "Co", "note": "Its own record lists a doubt.", "r²SCAN+rVV10": 0.812, "PBEsol": 0.891, "RPBE": 0.759}, {"member": "Ni", "note": "Its own record lists a doubt.", "r²SCAN+rVV10": 0.839, "PBEsol": 0.835, "RPBE": 0.714}, {"member": "Cu", "note": "Its own record lists a doubt.", "r²SCAN+rVV10": 0.656, "PBEsol": 0.675, "RPBE": 0.534}, {"member": "Zn", "note": "Its own record lists a doubt.", "r²SCAN+rVV10": 0.661, "PBEsol": 0.65, "RPBE": 0.504}, {"member": "Ge", "note": "Its own record lists a doubt.", "r²SCAN+rVV10": 1.003, "PBEsol": 1.0, "RPBE": 0.846}, {"member": "Y", "note": "Its own record lists a doubt.", "r²SCAN+rVV10": 0.503, "PBEsol": 0.522, "RPBE": 0.474}, {"member": "Zr", "note": "Its own record lists a doubt.", "r²SCAN+rVV10": 0.774, "PBEsol": 0.809, "RPBE": 0.738}, {"member": "Nb", "note": "Its own record lists a doubt, and the adatom is only metastable on the surface.", "r²SCAN+rVV10": 1.079, "PBEsol": 1.095, "RPBE": 1.02}, {"member": "Mo", "note": "Its own record lists a doubt.", "r²SCAN+rVV10": 1.274, "PBEsol": 1.277, "RPBE": 1.195}, {"member": "Ru", "note": "Its own record lists a doubt.", "r²SCAN+rVV10": 1.009, "PBEsol": 1.097, "RPBE": 0.932}, {"member": "Rh", "note": "Its own record lists a doubt.", "r²SCAN+rVV10": 0.937, "PBEsol": 1.012, "RPBE": 0.859}, {"member": "Pd", "note": "Its own record lists a doubt.", "r²SCAN+rVV10": 0.794, "PBEsol": 0.826, "RPBE": 0.663}, {"member": "Ag", "note": "Its own record lists a doubt.", "r²SCAN+rVV10": 0.48, "PBEsol": 0.506, "RPBE": 0.361}, {"member": "In", "note": "Its own record lists a doubt.", "r²SCAN+rVV10": 0.551, "PBEsol": 0.552, "RPBE": 0.393}, {"member": "Sn", "note": "Its own record lists a doubt.", "r²SCAN+rVV10": 0.753, "PBEsol": 0.745, "RPBE": 0.625}, {"member": "Sb", "note": "Its own record lists a doubt.", "r²SCAN+rVV10": 1.065, "PBEsol": 1.062, "RPBE": 0.943}, {"member": "Hf", "note": "Its own record lists a doubt.", "r²SCAN+rVV10": 1.006, "PBEsol": 1.013, "RPBE": 0.934}, {"member": "Ta", "note": "Its own record lists a doubt, and the adatom is only metastable on the surface. A rearranged structure has an adsorption energy of -9.16 eV in r²SCAN+rVV10.", "r²SCAN+rVV10": 1.372, "PBEsol": 1.36, "RPBE": 1.278}, {"member": "W", "note": "Its own record lists a doubt, and the adatom is only metastable on the surface. A rearranged structure has an adsorption energy of -7.79 eV in r²SCAN+rVV10.", "r²SCAN+rVV10": 1.645, "PBEsol": 1.611, "RPBE": 1.525}, {"member": "Re", "note": "Its own record lists a doubt, and the adatom is only metastable on the surface. A rearranged structure has an adsorption energy of -6.90 eV in r²SCAN+rVV10.", "r²SCAN+rVV10": 1.618, "PBEsol": 1.629, "RPBE": 1.519}, {"member": "Os", "note": "Its own record lists a doubt.", "r²SCAN+rVV10": 1.379, "PBEsol": 1.467, "RPBE": 1.311}, {"member": "Ir", "note": "Its own record lists a doubt.", "r²SCAN+rVV10": 1.188, "PBEsol": 1.243, "RPBE": 1.076}, {"member": "Pt", "note": "Its own record lists a doubt.", "r²SCAN+rVV10": 1.019, "PBEsol": 1.044, "RPBE": 0.87}, {"member": "Au", "note": "Its own record lists a doubt.", "r²SCAN+rVV10": 0.614, "PBEsol": 0.646, "RPBE": 0.467}, {"member": "Pb", "note": "Its own record lists a doubt.", "r²SCAN+rVV10": 0.55, "PBEsol": 0.556, "RPBE": 0.449}, {"member": "Bi", "note": "Its own record lists a doubt.", "r²SCAN+rVV10": 0.903, "PBEsol": 0.901, "RPBE": 0.789}]}, {"quantity": "adsorption energy, in eV", "methods_and_checks": ["Plane-wave PAW in the DFT code. Sites and paths were searched on a learned potential that was corrected to each member's first method, and were converged in every semilocal one, while any hybrid's values are single points. An adsorption energy is from the clean slab and the free atom, and is negative where the atom binds. Against 26 measured adsorption energies of metal atoms, nearly all on metals, r²SCAN+rVV10's median error is 26% (0.53 eV; always guessing the measured median gives 15%), and it binds too strongly in 21. That misses our mark of 10%."], "members": [{"member": "H", "note": "Its own record lists a doubt.", "r²SCAN+rVV10": -2.974, "PBEsol": -3.025, "RPBE": -2.666}, {"member": "B", "note": "Its own record lists a doubt.", "r²SCAN+rVV10": -7.721, "PBEsol": -8.037, "RPBE": -7.11}, {"member": "C", "note": "Its own record lists a doubt.", "r²SCAN+rVV10": -8.187, "PBEsol": -8.84, "RPBE": -7.715}, {"member": "N", "note": "Its own record lists a doubt.", "r²SCAN+rVV10": -5.491, "PBEsol": -6.252, "RPBE": -5.175}, {"member": "O", "note": "Its own record lists a doubt.", "r²SCAN+rVV10": -5.151, "PBEsol": -5.639, "RPBE": -4.576}, {"member": "F", "note": "Its own record lists a doubt.", "r²SCAN+rVV10": -3.987, "PBEsol": -4.175, "RPBE": -3.554}, {"member": "Na", "note": "Its own record lists a doubt.", "r²SCAN+rVV10": -2.763, "PBEsol": -2.684, "RPBE": -2.252}, {"member": "Mg", "note": "Its own record lists a doubt.", "r²SCAN+rVV10": -3.331, "PBEsol": -3.18, "RPBE": -2.5}, {"member": "Al", "note": "Its own record lists a doubt.", "r²SCAN+rVV10": -5.533, "PBEsol": -5.497, "RPBE": -4.635}, {"member": "Si", "note": "Its own record lists a doubt.", "r²SCAN+rVV10": -7.021, "PBEsol": -7.133, "RPBE": -6.141}, {"member": "P", "note": "Its own record lists a doubt.", "r²SCAN+rVV10": -6.619, "PBEsol": -6.913, "RPBE": -5.835}, {"member": "S", "note": "Its own record lists a doubt.", "r²SCAN+rVV10": -6.383, "PBEsol": -6.672, "RPBE": -5.519}, {"member": "Cl", "note": "Its own record lists a doubt.", "r²SCAN+rVV10": -4.056, "PBEsol": -4.112, "RPBE": -3.2}, {"member": "Ti", "note": "Its own record lists a doubt.", "r²SCAN+rVV10": -6.698, "PBEsol": -7.509, "RPBE": -6.311}, {"member": "V", "note": "Its own record lists a doubt.", "r²SCAN+rVV10": -5.569, "PBEsol": -6.479, "RPBE": -5.307}, {"member": "Cr", "note": "Its own record lists a doubt.", "r²SCAN+rVV10": -3.682, "PBEsol": -4.146, "RPBE": -3.173}, {"member": "Mn", "note": "Its own record lists a doubt.", "r²SCAN+rVV10": -4.22, "PBEsol": -4.49, "RPBE": -3.497}, {"member": "Fe", "note": "Its own record lists a doubt.", "r²SCAN+rVV10": -4.922, "PBEsol": -5.314, "RPBE": -4.118}, {"member": "Co", "note": "Its own record lists a doubt.", "r²SCAN+rVV10": -4.488, "PBEsol": -5.037, "RPBE": -3.758}, {"member": "Ni", "note": "Its own record lists a doubt.", "r²SCAN+rVV10": -4.366, "PBEsol": -4.885, "RPBE": -3.701}, {"member": "Cu", "note": "Its own record lists a doubt.", "r²SCAN+rVV10": -3.979, "PBEsol": -3.922, "RPBE": -2.991}, {"member": "Zn", "note": "Its own record lists a doubt.", "r²SCAN+rVV10": -2.72, "PBEsol": -2.574, "RPBE": -1.71}, {"member": "Ge", "note": "Its own record lists a doubt.", "r²SCAN+rVV10": -6.158, "PBEsol": -6.248, "RPBE": -5.181}, {"member": "Y", "note": "Its own record lists a doubt.", "r²SCAN+rVV10": -7.079, "PBEsol": -7.229, "RPBE": -6.063}, {"member": "Zr", "note": "Its own record lists a doubt.", "r²SCAN+rVV10": -8.022, "PBEsol": -8.686, "RPBE": -7.357}, {"member": "Nb", "note": "Its own record lists a doubt, and the adatom is only metastable on the surface.", "r²SCAN+rVV10": -7.562, "PBEsol": -8.316, "RPBE": -6.971}, {"member": "Mo", "note": "Its own record lists a doubt.", "r²SCAN+rVV10": -5.425, "PBEsol": -6.458, "RPBE": -5.06}, {"member": "Ru", "note": "Its own record lists a doubt.", "r²SCAN+rVV10": -5.469, "PBEsol": -6.207, "RPBE": -4.716}, {"member": "Rh", "note": "Its own record lists a doubt.", "r²SCAN+rVV10": -4.967, "PBEsol": -5.741, "RPBE": -4.318}, {"member": "Pd", "note": "Its own record lists a doubt.", "r²SCAN+rVV10": -4.269, "PBEsol": -4.247, "RPBE": -3.111}, {"member": "Ag", "note": "Its own record lists a doubt.", "r²SCAN+rVV10": -3.245, "PBEsol": -3.153, "RPBE": -2.25}, {"member": "In", "note": "Its own record lists a doubt.", "r²SCAN+rVV10": -4.296, "PBEsol": -4.235, "RPBE": -3.283}, {"member": "Sn", "note": "Its own record lists a doubt.", "r²SCAN+rVV10": -5.581, "PBEsol": -5.622, "RPBE": -4.583}, {"member": "Sb", "note": "Its own record lists a doubt.", "r²SCAN+rVV10": -5.532, "PBEsol": -5.714, "RPBE": -4.6}, {"member": "Hf", "note": "Its own record lists a doubt.", "r²SCAN+rVV10": -8.511, "PBEsol": -8.794, "RPBE": -7.425}, {"member": "Ta", "note": "Its own record lists a doubt, and the adatom is only metastable on the surface. A rearranged structure has an adsorption energy of -9.16 eV in r²SCAN+rVV10.", "r²SCAN+rVV10": -8.901, "PBEsol": -9.425, "RPBE": -7.929}, {"member": "W", "note": "Its own record lists a doubt, and the adatom is only metastable on the surface. A rearranged structure has an adsorption energy of -7.79 eV in r²SCAN+rVV10.", "r²SCAN+rVV10": -7.375, "PBEsol": -8.163, "RPBE": -6.733}, {"member": "Re", "note": "Its own record lists a doubt, and the adatom is only metastable on the surface. A rearranged structure has an adsorption energy of -6.90 eV in r²SCAN+rVV10.", "r²SCAN+rVV10": -6.45, "PBEsol": -7.095, "RPBE": -5.551}, {"member": "Os", "note": "Its own record lists a doubt.", "r²SCAN+rVV10": -6.571, "PBEsol": -7.299, "RPBE": -5.723}, {"member": "Ir", "note": "Its own record lists a doubt.", "r²SCAN+rVV10": -6.171, "PBEsol": -6.849, "RPBE": -5.3}, {"member": "Pt", "note": "Its own record lists a doubt.", "r²SCAN+rVV10": -5.734, "PBEsol": -5.965, "RPBE": -4.664}, {"member": "Au", "note": "Its own record lists a doubt.", "r²SCAN+rVV10": -3.958, "PBEsol": -3.852, "RPBE": -2.812}, {"member": "Pb", "note": "Its own record lists a doubt.", "r²SCAN+rVV10": -5.085, "PBEsol": -5.169, "RPBE": -4.162}, {"member": "Bi", "note": "Its own record lists a doubt.", "r²SCAN+rVV10": -5.039, "PBEsol": -5.293, "RPBE": -4.195}], "agreement": {"margin": 0.02, "all methods": {"on_each_member's_sign": {"agree": 44, "disagree": 0}, "on_each_pair's_order": {"agree": 884, "disagree": 54, "too_close_to_tell": 8}}, "PBEsol against r²SCAN+rVV10": {"on_each_member's_sign": {"agree": 44, "disagree": 0}, "on_each_pair's_order": {"agree": 895, "disagree": 44, "too_close_to_tell": 7}, "mean_difference": -0.341, "mean_absolute_difference_as_percent_of_the_mean_size": 6.8, "mean_absolute_difference_in_changes_between_members_as_percent_of_their_mean_size": 21.0}, "RPBE against r²SCAN+rVV10": {"on_each_member's_sign": {"agree": 44, "disagree": 0}, "on_each_pair's_order": {"agree": 902, "disagree": 35, "too_close_to_tell": 9}, "mean_difference": 0.769, "mean_absolute_difference_as_percent_of_the_mean_size": 14.0, "mean_absolute_difference_in_changes_between_members_as_percent_of_their_mean_size": 15.0}}}, {"quantity": "barrier for exchange with a surface atom, in eV", "methods_and_checks": ["Plane-wave PAW in the DFT code. Sites and paths were searched on a learned potential that was corrected to each member's first method, and were converged in every semilocal one, while any hybrid's values are single points. In an exchange the adatom takes a surface atom's place, and that atom becomes the adatom. On flat faces, mostly of metals, r²SCAN+rVV10's barriers have a median error of 26% against 87 measurements, which misses our mark of 20%."], "members": [{"member": "Al", "note": "Its own record lists a doubt.", "r²SCAN+rVV10": 1.315, "PBEsol": 1.448, "RPBE": 1.105}, {"member": "Si", "note": "Its own record lists a doubt.", "r²SCAN+rVV10": 0.984, "PBEsol": 1.099, "RPBE": 0.822}, {"member": "Ti", "note": "Its own record lists a doubt.", "r²SCAN+rVV10": 1.261, "PBEsol": 1.359, "RPBE": 1.088}, {"member": "V", "note": "Its own record lists a doubt.", "r²SCAN+rVV10": 0.87, "PBEsol": 0.976, "RPBE": 0.747}, {"member": "Cr", "note": "Its own record lists a doubt.", "r²SCAN+rVV10": 1.339, "PBEsol": 0.766, "RPBE": 0.763}, {"member": "Fe", "note": "Its own record lists a doubt.", "r²SCAN+rVV10": 1.357, "RPBE": 1.159}, {"member": "Co", "note": "Its own record lists a doubt.", "r²SCAN+rVV10": 1.292, "PBEsol": 1.232, "RPBE": 1.074}, {"member": "Ni", "note": "Its own record lists a doubt.", "r²SCAN+rVV10": 1.305, "PBEsol": 1.358, "RPBE": 1.184}, {"member": "Ge", "note": "Its own record lists a doubt.", "r²SCAN+rVV10": 1.26, "PBEsol": 1.402, "RPBE": 1.137}, {"member": "Nb", "note": "Its own record lists a doubt, and the adatom is only metastable on the surface.", "r²SCAN+rVV10": 1.164, "PBEsol": 1.259, "RPBE": 1.026}, {"member": "Mo", "note": "Its own record lists a doubt.", "r²SCAN+rVV10": 0.941, "PBEsol": 1.018, "RPBE": 0.816}, {"member": "Ru", "note": "Its own record lists a doubt.", "r²SCAN+rVV10": 1.083, "PBEsol": 1.091, "RPBE": 0.92}, {"member": "Rh", "note": "Its own record lists a doubt.", "r²SCAN+rVV10": 1.143, "PBEsol": 1.326, "RPBE": 1.084}, {"member": "Sb", "note": "Its own record lists a doubt.", "r²SCAN+rVV10": 1.601, "PBEsol": 1.739, "RPBE": 1.438}, {"member": "Hf", "note": "Its own record lists a doubt.", "r²SCAN+rVV10": 1.44, "PBEsol": 1.567, "RPBE": 1.267}, {"member": "Ta", "note": "Its own record lists a doubt, and the adatom is only metastable on the surface. A rearranged structure has an adsorption energy of -9.16 eV in r²SCAN+rVV10.", "r²SCAN+rVV10": 1.147, "PBEsol": 1.259, "RPBE": 1.009}, {"member": "W", "note": "Its own record lists a doubt, and the adatom is only metastable on the surface. A rearranged structure has an adsorption energy of -7.79 eV in r²SCAN+rVV10.", "r²SCAN+rVV10": 0.762, "PBEsol": 0.885, "RPBE": 0.659}, {"member": "Re", "note": "Its own record lists a doubt, and the adatom is only metastable on the surface. A rearranged structure has an adsorption energy of -6.90 eV in r²SCAN+rVV10.", "r²SCAN+rVV10": 0.624, "RPBE": 0.469}, {"member": "Os", "note": "Its own record lists a doubt.", "r²SCAN+rVV10": 0.73, "PBEsol": 0.718, "RPBE": 0.591}, {"member": "Ir", "note": "Its own record lists a doubt.", "r²SCAN+rVV10": 0.918, "PBEsol": 1.009, "RPBE": 0.817}, {"member": "Pt", "note": "Its own record lists a doubt.", "r²SCAN+rVV10": 1.112, "PBEsol": 1.276, "RPBE": 1.06}]}]}